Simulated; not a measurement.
{"formula": "La2CoCu", "space_group": "P4/mmm", "property": "magnetic ground state among collinear orders", "method": {"name": "r²SCAN", "program": "dft", "known_error": "On metals of V to Ni other than oxides and halides in our tests, it told rightly whether a magnet has a net moment or is an antiferromagnet in 82 of 96, made strong magnets' net moments 14% too large on average, and gave moments to 13 of 22 that have no magnetic order. Its competing phases and elements may have used any of our builds. Put on one zero, their energies agreed within 0.13 meV per atom in nine of ten, but about one magnetic run in fifty ended in another state."}, "notes": ["The moments are spins alone, and a site's is that within a sphere whose radius is about 0.4 of its atom's shortest bond.", "r²SCAN puts the magnetic metals Cr, Fe and Co too low in energy beside many of their compounds, so one that has been made can seem unstable, most of all where that element is among its competing phases.", "Plain r²SCAN's moments in the antiferromagnetic metals that we tested were about right where the measured ones are large, but 1 to 2 μB too high where those are about 2 μB or less. Plain r²SCAN also gives moments, small or large, to many metals that have no magnetic order."], "caution": "Some of these results are doubtful; see the notes after them.", "structure": {"cell": {"a": 3.589, "c": 7.311}, "sites": [["La", "2g", 0, 0, 0.2417], ["Co", "1c", 0.5, 0.5, 0], ["Cu", "1d", 0.5, 0.5, 0.5]], "relaxed_in": "r²SCAN", "starting_structure": "a guess, made by putting other elements into a known structure and scaling its cell"}, "values": {"magnetic_order": "antiferromagnetic", "kind_of_order_is_decided_in_this_method": true, "net_moment_μB_per_formula_unit": 0.0, "site_moments_μB": {"La": [0.17, -0.17], "Co": [1.53, -1.53]}, "list_of_orders": [{"order": "the ground state's order (spins opposed in none of the Co–Co pairs at 3.59 Å and all at 7.29 Å)", "energy_meV_per_magnetic_atom": -28}, {"order": "parallel spins", "energy_meV_per_magnetic_atom": 0}, {"order": "spins opposed in half of the Co–Co pairs at 3.59 Å and all at 7.29 Å", "energy_meV_per_magnetic_atom": 80}, {"order": "spins opposed in half of the Co–Co pairs at 3.59 Å and none at 7.29 Å", "energy_meV_per_magnetic_atom": 94}, {"order": "spins opposed in all of the Co–Co pairs at 3.59 Å and none at 7.29 Å", "energy_meV_per_magnetic_atom": 191}]}, "ground_state": {"method": "r²SCAN", "program": "dft", "energy_above_hull_meV_per_atom": 84}, "notes_on_the_results": {"notes": ["By their coarse meshes of k-points, the list's energies can be several meV off.", "Spins are parallel out to 7.18 Å, and opposed in all of the Co–Co pairs at 7.31 Å and in none at 8.02 Å. The spins form alternating (001) layers, 7.3 Å apart.", "This is the lowest state found from seven collinear starts. The list's distances and energies, per Co, are from rougher runs with fewer k-points, on the structure relaxed from parallel spins. With the two compared states relaxed and with the full k-points, this state lies 30 meV per Co below parallel spins. The list leaves out further states, from +203 up."]}}